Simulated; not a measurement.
{"series": "MoOI4* → MoI4* + O*, on the clean faces of conductors", "what_changes": "the face", "about": "These values are gathered from the members' own records, and the series may have further members that aren't given here. A pair of members is compared in the methods that have both. The methods disagree on it if two put it in opposite orders, each by more than any stated margin, and it's otherwise too close to tell if one is within that margin. Signs are counted likewise. A percentage is null where the mean size is within the margin. Agreement between methods doesn't show that they're right.", "quantities": [{"quantity": "the reaction's energy, in eV", "methods_and_checks": ["Plane-wave PAW DFT. rev-vdW-DF2 made the structures and vibrations, from starts that learned potentials proposed, and r²SCAN+rVV10, optB88-vdW and RPBE are single points on those structures. optB88-vdW is close kin to rev-vdW-DF2, so their agreement shows little, and RPBE has no dispersion, so it binds large fragments too weakly. A star marks what is adsorbed. Each fragment is alone in its cell on a clean face, where a film that grows is crowded and rough. Energies are electronic, with no zero-point energy unless they say so. Against 9 binding energies of H, O and small molecules on Ru, Rh and Ir, derived from measurements, the mean absolute error was 0.33 eV (29% of the mean size) in rev-vdW-DF2, 0.49 (43%) in r²SCAN+rVV10, 0.33 (29%) in optB88-vdW and 0.29 (25%) in RPBE. In rev-vdW-DF2, all of them were too strong. RPBE's error is mostly that of NH₃ and two alkanes, which it binds too weakly or not at all. In rev-vdW-DF2, 7 differences between them of over 0.2 eV (0.61 on average) were 25% off, and 100% had the right sign. So rev-vdW-DF2 missed our pass mark (0.2 eV and 25%, with differences under 50% off and 85% right in sign). Trends between faces are barely tested. No measured case had a halogen, a precursor or a large ligand, or was on Mo or a compound. In all 26 whole reactions that were checked against tabulated enthalpies (of metal halides, carbonyls and RuO₄), all four methods put the way from the gaseous precursor to the film too far uphill, by a mean 1.6 to 1.9 eV a molecule (47% to 57% of the mean size). Their spread doesn't show this error, and how it's shared among the steps is unknown."], "members": [{"member": "Mo(321)", "rev-vdW-DF2": -0.31, "r²SCAN+rVV10": -0.38, "optB88-vdW": -0.38, "RPBE": -0.43}, {"member": "Mo₃Si(110)", "rev-vdW-DF2": -0.4, "r²SCAN+rVV10": -0.24, "optB88-vdW": -0.4, "RPBE": -0.32}, {"member": "Mo₅Si₃(110)", "rev-vdW-DF2": -0.27, "r²SCAN+rVV10": -0.28, "optB88-vdW": -0.4, "RPBE": -0.36}, {"member": "hexagonal MoSi₂(10-11)", "note": "MoI4* moves an atom of the slab by 1.04 Å, so it doesn't simply lie on the face as that was cut.", "rev-vdW-DF2": -0.65, "r²SCAN+rVV10": -0.81, "optB88-vdW": -0.65, "RPBE": -0.64}, {"member": "tetragonal MoSi₂(110)", "rev-vdW-DF2": -0.54, "r²SCAN+rVV10": -0.8, "optB88-vdW": -0.53, "RPBE": -0.57}, {"member": "tetragonal MoSi₂(112)", "note": "MoOI4* moves distant atoms of the slab by up to 0.46 Å, so its energy may include a change of the face itself.", "rev-vdW-DF2": -0.19, "r²SCAN+rVV10": -0.15, "optB88-vdW": -0.21, "RPBE": 0.05}], "agreement": {"margin": 0.05, "all methods but RPBE": {"on_each_member's_sign": {"agree": 6, "disagree": 0}, "on_each_pair's_order": {"agree": 11, "disagree": 1, "too_close_to_tell": 3}}, "all methods": {"on_each_member's_sign": {"agree": 5, "disagree": 0, "too_close_to_tell": 1}, "on_each_pair's_order": {"agree": 11, "disagree": 1, "too_close_to_tell": 3}}, "r²SCAN+rVV10 against rev-vdW-DF2": {"on_each_member's_sign": {"agree": 6, "disagree": 0}, "on_each_pair's_order": {"agree": 11, "disagree": 1, "too_close_to_tell": 3}, "mean_difference": -0.05, "mean_absolute_difference_as_percent_of_the_mean_size": 29.7, "mean_absolute_difference_in_changes_between_members_as_percent_of_their_mean_size": 86.2}, "optB88-vdW against rev-vdW-DF2": {"on_each_member's_sign": {"agree": 6, "disagree": 0}, "on_each_pair's_order": {"agree": 12, "disagree": 0, "too_close_to_tell": 3}, "mean_difference": -0.035, "mean_absolute_difference_as_percent_of_the_mean_size": 9.7, "mean_absolute_difference_in_changes_between_members_as_percent_of_their_mean_size": 29.1}, "RPBE against rev-vdW-DF2": {"on_each_member's_sign": {"agree": 5, "disagree": 0, "too_close_to_tell": 1}, "on_each_pair's_order": {"agree": 12, "disagree": 1, "too_close_to_tell": 2}, "mean_difference": 0.015, "mean_absolute_difference_as_percent_of_the_mean_size": 24.2, "mean_absolute_difference_in_changes_between_members_as_percent_of_their_mean_size": 73.4}}}, {"quantity": "the barrier, as the rise from the reactants to the highest of them, the top and the products, in eV", "methods_and_checks": ["Plane-wave PAW DFT. rev-vdW-DF2 made the structures and vibrations, from starts that learned potentials proposed, and r²SCAN+rVV10, optB88-vdW and RPBE are single points on those structures. optB88-vdW is close kin to rev-vdW-DF2, so their agreement shows little, and RPBE has no dispersion, so it binds large fragments too weakly. A star marks what is adsorbed. Each fragment is alone in its cell on a clean face, where a film that grows is crowded and rough. Energies are electronic, with no zero-point energy unless they say so. Against 15 barriers of small molecules on Ru, Rh, Ir and NiAl, derived from measurements (three are those of functionals that match molecular beams, one of them RPBE), the mean absolute error was 0.41 eV (46% of the mean size) in rev-vdW-DF2, 0.50 (55%) in r²SCAN+rVV10, 0.35 (39%) in optB88-vdW and 0.16 (18%) in RPBE. On average rev-vdW-DF2 put the 7 from the gas 0.56 eV (77%) too low, the 5 splittings on the surface 0.29 eV (31%) too low and the 3 recombinations 0.28 eV (22%) too high. In rev-vdW-DF2, 29 differences between them of over 0.2 eV (0.87 on average) were 58% off, and 86% had the right sign. So rev-vdW-DF2 missed our pass mark (0.2 eV and 25%, with differences under 50% off and 85% right in sign). RPBE met it. Trends between faces are barely tested. No measured case had a halogen, a precursor or a large ligand, or was on Mo or a silicide. In all 26 whole reactions that were checked against tabulated enthalpies (of metal halides, carbonyls and RuO₄), all four methods put the way from the gaseous precursor to the film too far uphill, by a mean 1.6 to 1.9 eV a molecule (47% to 57% of the mean size). Their spread doesn't show this error, and how it's shared among the steps is unknown."], "members": [{"member": "Mo(321)", "note": "On the lowest proposed path DFT couldn't converge this step's saddle, so the barrier is only an estimate, which may be too high or too low. Further bonds part past its top.", "rev-vdW-DF2": 0.13, "r²SCAN+rVV10": 0.13, "optB88-vdW": 0.13, "RPBE": 0.12}, {"member": "Mo₃Si(110)", "rev-vdW-DF2": 0.41, "r²SCAN+rVV10": 0.56, "optB88-vdW": 0.44, "RPBE": 0.52}, {"member": "Mo₅Si₃(110)", "r²SCAN+rVV10": 0.63, "optB88-vdW": 0.76, "RPBE": 0.84}, {"member": "hexagonal MoSi₂(10-11)", "note": "Further bonds part past its top. MoI4* moves an atom of the slab by 1.04 Å, so it doesn't simply lie on the face as that was cut. On a rigid slab the saddle has no imaginary mode, so its lowest one is left out of the rates.", "rev-vdW-DF2": 0.28, "r²SCAN+rVV10": 0.28, "optB88-vdW": 0.26, "RPBE": 0.26}, {"member": "tetragonal MoSi₂(110)", "rev-vdW-DF2": 0.8, "r²SCAN+rVV10": 0.62, "optB88-vdW": 0.77, "RPBE": 0.75}, {"member": "tetragonal MoSi₂(112)", "note": "MoOI4* moves distant atoms of the slab by up to 0.46 Å, so its energy may include a change of the face itself. ", "rev-vdW-DF2": 0.27, "r²SCAN+rVV10": 0.33, "optB88-vdW": 0.24, "RPBE": 0.58}]}]}